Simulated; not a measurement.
{"title": "Cl₂ breaking the Si–O back bond of (*O)₂SiCl₂, on amorphous SiO₂ with 4.1 OH per nm² (after 1 HCl), at site 1", "sort": "cleavage of a back bond", "process": "chemical etching, by neutral molecules or atoms in a vacuum, with no ions, light or solvent", "equation": "(*O)₂SiCl₂ + Cl₂(g) → (*O)SiCl₃ + *OCl", "notation": "A star marks an atom that is bound to the rest of the solid, a dot a dangling bond, and (g) one molecule or atom in the gas.", "surface": "amorphous SiO₂ with 4.1 OH per nm². On the reacting Si atom, Cl took the place of OH. The surface had already been through (*O)₃SiCl + HCl(g) → (*O)₂SiCl₂ + *OH. Each earlier step gave the lowest such product that a search found, whatever its barrier. The values are those of this slab's site 1 alone, and a glass's other sites can differ widely, even with the same formula.", "molecules": ["Cl₂, chlorine"], "series": [{"series": "A molecule breaks one of a surface atom's bonds (the proton's relay: none; the surface: amorphous SiO₂ with 4.1 OH per nm²; the site: 1; the bond: to *O (a back bond); the atom's end groups: Cl₂; the atom's bonds to the solid: 2; the earlier steps: 1 × HCl)", "what_changes": "the etchant", "here": "Cl₂"}, {"series": "A molecule breaks one of a surface atom's bonds (the etchant: Cl₂; the proton's relay: none; the atom's end groups: Cl₂; the atom's bonds to the solid: 2; the earlier steps: 1 × HCl; the kind of bond: one to the solid)", "what_changes": "the surface and its site, and where an atom has unlike bonds the one that breaks", "here": "amorphous SiO₂ with 4.1 OH per nm²; site 1; (*O)₂SiCl₂; bond to *O (a back bond)"}, {"series": "A molecule breaks one of a surface atom's bonds (the etchant: Cl₂; the proton's relay: none; the surface: amorphous SiO₂ with 4.1 OH per nm²; the site: 1; the atom's end groups at first: Cl; the kind of bond: one to the solid; the earlier steps' gas: HCl)", "what_changes": "the number of earlier steps on that atom", "here": "1, (*O)₂SiCl₂, bond to *O (a back bond)"}, {"series": "A molecule breaks one of a surface atom's bonds (the etchant: X₂; the proton's relay: none; the surface: amorphous SiO₂ with 4.1 OH per nm²; the site: 1; the bond: to *O (a back bond); the atom's end groups: X₂; the atom's bonds to the solid: 2; the earlier steps: 1 × HX)", "what_changes": "the halogen X", "here": "Cl"}], "method": {"slab": "The slab was cut from a glass that the learned potential PET-MAD-S 1.6 quenched from the melt, and that r²SCAN+rVV10 relaxed to zero stress. Its lower part is held, and the cut bonds there are capped with H or OH. That potential chose which silanols to condense, and annealed the top, and r²SCAN+rVV10 then chose among several forms. For this record DFT relaxed all but the 34 held atoms of the slab's 102 (Si₂₉H₁₂O₅₉Cl₂), in a periodic cell of 12.05 by 12.04 Å at 91° (1.45 nm²) that is 25 Å high. The cell's sides and the held atoms' places were set beforehand, with our DFT code, another plane-wave PAW code.", "dft": "Plane-wave PAW DFT in VASP 6.6.1, with a cutoff of 500 eV, the Γ point alone, Gaussian smearing of 0.01 eV and a dipole correction. Each gas is one molecule in a box, at the same cutoff. The PAW datasets are VASP's Cl_h, H_GW, O_GW_new and Si, whose projectors are applied in real space on slabs. Structures were converged on r²SCAN+rVV10's own forces, to 0.03 eV/Å unless a doubt says otherwise, by our optimiser, in which a learned potential only chooses the next point. Each energy is then a single point from a fresh start, with its total moment held at a whole number. Where a closed shell on a slab had orbitals that polarise easily, or a narrow gap, a start with opposed moments was tried too, and a triplet if that won, if the gap was narrow or, in r²SCAN+rVV10, if one atom had filled and empty levels close together. A molecule with a small gap was tried at other total moments. Other methods began from r²SCAN+rVV10's moments, and on a slab kept an open shell's total. The lowest state is given, and that search can miss a lower one. The values in HSE06-D3(BJ), rev-vdW-DF2 and RPBE are such single points on r²SCAN+rVV10's structures, and not those methods' own minima or saddles. RPBE has no dispersion term, so can put a state that dispersion binds, as it does a large adsorbed molecule, far too high. Short launches in RPBE start each run, seed its spins, and print the charges of r²SCAN+rVV10's orbitals, which they then hold still. Their energies and forces, of which VASP can warn, aren't used. HSE06's exact exchange is on VASP's coarser grid (PRECFOCK = Fast), which by an estimate puts about 1% of such cases off by 0.02 to 0.05 eV, or over 10% of a small value.", "search": "Paths were searched with the potential PET-MAD (PET-MAD-S 1.6, learned from r²SCAN without spin), with D3(BJ) added. From 2 choices of reacting atoms it relaxed 257 poses with the bonds half made, tried to climb from 28 of them to saddles, and drove the bonds from 16 other starts, and found 42 paths, repeats included. 3 of the lowest paths were then tried in DFT. The record gives one that runs downhill from the gas if there is one, and otherwise the lowest, preferring those without side reactions. Each saddle has a negative curvature in DFT, and was followed down on both sides. A lower path, or another reaction altogether, may exist. Any barrier between the gas and the path's start wasn't searched for in DFT. Beside those counts, a second search from 40 new starts, with another learned potential, offered DFT no further path. Paths that begin after some other reaction were refused. That was so for 1 of the first search's tries, so another reaction may come first. The lowest product was also sought by a second search, from new starts.", "clusters": "A value “on a cluster” is the slab's in HSE06-D3(BJ), plus the named method's less HSE06-D3(BJ)'s on H4Cl4O2Si2, which is cut from each structure around the reacting atoms, with H on its 4 cut bonds. A gas is its own cluster. Those runs are PySCF's, all-electron and scalar-relativistic (X2C), with density fitting and no counterpoise correction. The functionals are in x2c-TZVPPall with added diffuse functions, and the VV10 and rVV10 terms are evaluated on densities that were converged without them. CCSD(T) is on restricted Hartree–Fock orbitals in x2c-TZVPPall, with a frozen core, and without the empty natural orbitals that MP2 and HSE06 hardly fill. MP2 adds those orbitals and the step to x2c-QZVPPall with diffuse functions, without extrapolating. Whatever the cluster leaves out, such as most of a molecule's binding by dispersion, stays the hybrid's. As a test of the cut, the change from r²SCAN+rVV10 to HSE06-D3(BJ) in the reaction energy differs by 0.04 eV between cluster and slab, or 4% of that value. In six steps of deposition, ωB97M-V's values on a cluster lay a mean 0.07 eV (6%) from its values on the whole slab in our DFT code, mostly binding more, and 0.19 eV (25%) for one adsorption.", "zero_point_terms": "They are harmonic, from the vibrations of 8 atoms at and around the reacting bonds, with all the others held. DFT's are from central differences of 0.03 Å, which soften the turning of an X–H, so that a free H₂'s or HF's reads up to about 200i cm⁻¹. "}, "known_errors": ["Where 17 saddles from the same search were set against experiments, mostly for small molecules on silicon and metals, r²SCAN+rVV10's energy from the gas was off by 0.38 eV on average (70% of their mean size), and too low in 16. Against seven measured activation energies of eliminations from silanes, halodisilanes and germanes in the gas, r²SCAN+rVV10 with zero-point terms was off by 0.18 eV on average (8%), and missed our mark on the changes between like reactions (0.28 eV off, or about 100% of their mean size). On those molecules ωB97M-V (7%) and CCSD(T) (5%) met our marks. The highest step of one atom's removal didn't predict the measured activation energies of eight whole etches of Si and SiO₂, and missed our mark. Three of those, all by halogens or their atoms, had a stage for which no path to a stable product was found, and the other five were off by 0.8 eV on average (about 80%). These checks, and any counts of repeated searches, are from calculations in our DFT code, another code. The quickest 26 of 28 steps that were searched afresh in both codes had the same sort of outcome, though in one a search found only a part of the path. Their r²SCAN+rVV10 barriers and other energies differed by a mean 0.018 eV (under 2%), and by at most 0.05 eV but for two reaction energies (0.13 and 0.28 eV), whose searches probably found different products. The other 2 weren't compared.", "In a random 44 steps with a whole barrier, a harder search from another seed moved that by a mean 0.04 eV (3%), and lowered no highest saddle by over 0.05 eV, but in two it found only a barrier 0.3 or 0.5 eV (5 or 48%) higher. Of eight with a partial or stray path, it lowered one by 1.05 eV (75% of those barriers' mean). Of 11 with no barrier, it gave a saddle in one. ", "Energies are electronic ones, extrapolated to no smearing, with no zero-point, thermal or entropy terms and no spin–orbit coupling. They hold for this slab and coverage, and the slab's size wasn't varied for this case.", "A surface that earlier steps prepared may not be in its lowest form. "], "doubts": ["In this step both of the molecule's halves form new bonds. A step in which one atom is taken and the rest escapes as a radical wasn't searched, and may be easier.", "This is one patch of 1.5 nm² of one glass, whose sites differ from each other and from other patches'. It has strained small rings, and hollows about 5 Å deep.", "Some of these results are doubtful; see the notes after them."], "reacting_bonds": {"mechanism_searched": "The reacting Si atom gains Cl, and the O atom from which it parts gains Cl.", "site_and_mechanism": "directly", "bonds_to_form": ["Si74–Cl103", "O77–Cl104"], "bonds_to_break": ["Cl103–Cl104", "Si74–O77"]}, "outcome": "One saddle was found on the path.", "values": [{"quantity": "barrier", "definition": "The energy of the saddle less that of the adsorbed complex. The path itself starts 0.15 eV above the latter, and no barrier between those two was calculated.", "eV": null, "withheld_because": ["The single point of the saddle, whose energy is the one used, lies 0.48 eV below the run that made its structure, so the two are probably in different electronic states."]}, {"quantity": "saddle's energy from the gas", "definition": "The energy of the saddle less that of the reactants apart. It's negative where the saddle lies below the gas's level.", "eV": null, "withheld_because": ["The single point of the saddle, whose energy is the one used, lies 0.48 eV below the run that made its structure, so the two are probably in different electronic states."]}, {"quantity": "reverse barrier", "definition": "The energy of the saddle less that of the path's end.", "eV": null, "withheld_because": ["The single point of the saddle, whose energy is the one used, lies 0.48 eV below the run that made its structure, so the two are probably in different electronic states."]}, {"quantity": "largest rise", "definition": "Each method's own largest rise from one state to a later one, between the reactants and the products, among the states that it calculated. In r²SCAN+rVV10 it's from the adsorbed complex to the saddle.", "eV": null, "withheld_because": ["The single point of the saddle, whose energy is the one used, lies 0.48 eV below the run that made its structure, so the two are probably in different electronic states."]}, {"quantity": "adsorption energy", "definition": "The energy of the adsorbed complex less that of the reactants apart. It's negative where the gas binds, before it reacts. Only places near the reacting sites were searched.", "eV": {"r²SCAN+rVV10": -0.47, "CCSD(T) on a cluster": -0.45, "HSE06-D3(BJ)": -0.47, "rev-vdW-DF2": -0.46, "RPBE": 0.12, "ωB97M-V on a cluster": -0.46}, "agreement": "The slab's 3 methods with dispersion agree on the sign, and span 0.01 eV, or 2% of r²SCAN+rVV10's value. RPBE, without dispersion, has the opposite sign to r²SCAN+rVV10.", "zero_point_term_to_add_eV": {"r²SCAN+rVV10": 0.02}}, {"quantity": "reaction energy", "definition": "The energy of the path's end less that of the reactants apart. It's negative where the step releases energy. The product is the minimum in which this path ends, and may not be the lowest.", "eV": {"r²SCAN+rVV10": 0.94, "CCSD(T) on a cluster": 1.08, "HSE06-D3(BJ)": 0.99, "rev-vdW-DF2": 0.89, "RPBE": 1.29, "ωB97M-V on a cluster": 1.02}, "agreement": "The slab's 3 methods with dispersion agree on the sign, and span 0.10 eV, or 11% of r²SCAN+rVV10's value. RPBE, without dispersion, has the same sign as r²SCAN+rVV10.", "zero_point_term_to_add_eV": {"r²SCAN+rVV10": 0.0}}], "notes": ["A separate search over sites and conformers found no product of this equation alone that lies more than 0.05 eV below this path's.", "No rate is given, since the barrier or the vibrations that were calculated don't support one.", "CCSD(T) on a cluster gave no energy for the saddle. A closed shell or a doublet on the cluster can't stand for the slab's spin.", "ωB97M-V on a cluster gave no energy for the saddle. A closed shell or a doublet on the cluster can't stand for the slab's spin."], "states": {"about": "All of these are r²SCAN+rVV10's, unless a key names another method. An atom's number is its place in the cell, and a bonded neighbour is any atom within about 1.3 times the sum of the covalent radii, which at a saddle can be a mere contact. Energies count from the surface before the step, with any arriving gas far away. An imaginary wavenumber is from DFT's curvature along a direction that the optimiser's model gave, so its size is roughly a lower limit. An atom's moment is that within its Voronoi cell. A slab's gap and edges are those of the whole thin slab at its k-points, surface states and underside included, so they aren't the material's own. Where a molecule has no bound empty level, its LUMO is a state of its box. The dipole is the whole cell's, and is positive where its positive end is on top. Bader's charges are from VASP's smooth valence density, in basins that critic2 found, and in tests lay up to 0.23 e from those of our DFT code (about 6% of Si's, and 10% of H's). ", "in_order": [{"state": "the surface before the step", "is": "a minimum", "lengths_Å": {"Si74–O77": 1.61}, "bonded_neighbours_Å": {"Si74": "O78 1.60, O77 1.61, Cl100 2.03, Cl101 2.04", "O77": "Si74 1.61, Si69 1.62"}, "bader_charges_e": {"Si74": 3.11, "O77": -1.62}, "gap_eV": {"r²SCAN+rVV10": 6.35, "HSE06-D3(BJ)": 7.42}, "band_edges_from_the_vacuum_eV": {"r²SCAN+rVV10": {"highest_filled": -7.98, "lowest_empty": -1.63}, "HSE06-D3(BJ)": {"highest_filled": -8.92, "lowest_empty": -1.5}}, "dipole_e_Å": -0.27, "angles_deg": {"Si74–O77–Si69": 140}}, {"state": "the arriving gas", "is": "a molecule of Cl₂", "lengths_Å": {"Cl103–Cl104": 1.99}, "bonded_neighbours_Å": {"Cl103": "Cl104 1.99", "Cl104": "Cl103 1.99"}, "bader_charges_e": {"Cl103": 0.0, "Cl104": 0.0}, "homo_lumo_gap_eV": {"r²SCAN+rVV10": 3.5, "HSE06-D3(BJ)": 4.8}}, {"state": "the adsorbed complex", "is": "a minimum off the path, the lowest that was found with the gas whole, which may lie at another site", "energy_eV": -0.47, "lengths_Å": {"Cl103–Cl104": 2.01, "Cl104–O63": 2.6, "Cl103–H93": 2.48}, "bonded_neighbours_Å": {"O63": "H102 0.98, Si48 1.61", "H93": "O92 0.96", "Cl103": "Cl104 2.01", "Cl104": "Cl103 2.01"}, "bader_charges_e": {"O63": -1.47, "H93": 0.65, "Cl103": -0.08, "Cl104": 0.05, "sum over the atoms from the gas": -0.03}, "gap_eV": {"r²SCAN+rVV10": 3.61, "HSE06-D3(BJ)": 4.92}, "dipole_e_Å": -0.54}, {"state": "the path's start", "is": "a minimum", "energy_eV": -0.32, "lengths_Å": {"Si74–Cl103": 4.08, "O77–Cl104": 4.08, "Cl103–Cl104": 2.0, "Si74–O77": 1.62}}, {"state": "the saddle", "is": "a saddle", "lengths_Å": {"Si74–Cl103": 2.11, "O77–Cl104": 2.22, "Cl103–Cl104": 2.77, "Si74–O77": 1.8}, "angles_deg": {"Cl104–Cl103–Si74": 89, "O77–Si74–Cl103": 87, "Cl103–Cl104–O77": 64, "Si74–O77–Cl104": 118}, "imaginary_wavenumber_per_cm": 253, "bonded_neighbours_Å": {"Si74": "O78 1.62, O77 1.80, Cl100 2.03, Cl103 2.11, Cl101 2.25", "O77": "Si69 1.66, Si74 1.80", "Cl103": "Si74 2.11", "Cl104": "none"}, "bader_charges_e": {"Si74": 3.05, "O77": -1.36, "Cl103": -0.41, "Cl104": -0.04, "sum over the atoms from the gas": -0.45}, "moments_muB": {"cell": 2.0, "Cl104": 0.91, "Cl103": 0.41, "O77": 0.35, "Cl101": 0.27}, "gap_eV": {"r²SCAN+rVV10": 0.92, "HSE06-D3(BJ)": 1.86}, "dipole_e_Å": -0.63}, {"state": "the path's end", "is": "a minimum", "energy_eV": 0.94, "lengths_Å": {"Si74–Cl103": 2.01, "O77–Cl104": 1.69, "Cl103–Cl104": 3.89, "Si74–O77": 3.4}, "bonded_neighbours_Å": {"Si74": "O78 1.61, Cl100 2.01, Cl103 2.01, Cl101 2.04", "O77": "Si69 1.67, Cl104 1.69", "Cl103": "Si74 2.01", "Cl104": "O77 1.69"}, "bader_charges_e": {"Si74": 3.01, "O77": -1.03, "Cl103": -0.73, "Cl104": 0.22, "sum over the atoms from the gas": -0.51}, "gap_eV": {"r²SCAN+rVV10": 4.1, "HSE06-D3(BJ)": 5.58}, "dipole_e_Å": -0.59}]}, "structures": {"about": "Positions in Å of the reacting groups and the atoms that hold them, with the vacuum along +z. The minima and saddles are r²SCAN+rVV10's. The slab is periodic in its plane, so two bonded atoms may be printed a cell apart.", "the path's start": "Si69 6.34 -1.05 14.39; Si74 8.11 0.43 16.27; O77 7.00 0.26 15.09; O78 9.58 0.26 15.67; Cl100 7.82 -0.94 17.73; Cl101 7.95 2.27 17.09; Cl103 4.87 2.90 16.07; Cl104 3.74 2.63 14.45", "the saddle": "Si69 6.31 -1.05 14.39; Si74 7.99 0.72 16.37; O77 6.74 0.38 15.12; O78 9.10 0.21 15.29; Cl100 7.44 -0.65 17.76; Cl101 9.52 1.80 17.61; Cl103 7.01 2.56 16.68; Cl104 4.92 1.65 15.09", "the path's end": "Si69 6.29 -0.94 14.37; Si74 9.27 0.55 17.23; O77 6.65 0.54 15.06; O78 9.61 0.25 15.68; Cl100 8.03 -0.87 17.96; Cl101 11.01 0.50 18.30; Cl103 8.43 2.37 17.42; Cl104 5.31 1.55 15.24"}, "notes_on_the_results": {"doubts": ["The total spin changes between the path's start and the saddle. The crossing between the spin states wasn't calculated, and may lie higher or slow the step.", "The total spin changes between the saddle and the path's end. The crossing between the spin states wasn't calculated, and may lie higher or slow the step."]}, "run_times": ["search for the lowest product with the learned potential PET-MAD and D3(BJ), 3 runs (102 to 104 atoms): 524 to 653 s each on 16 vCPUs (AMD EPYC).", "relaxations with the learned potential PET-MAD and D3(BJ) (102 atoms): 252 s on 8 vCPUs (AMD EPYC).", "search for the step's paths with the learned potential PET-MAD and D3(BJ) (104 atoms): 3,869 s on 16 vCPUs (Intel Xeon).", "starts for a second search with the learned potential PET-MAD and D3(BJ) (104 atoms): 665 s on 8 vCPUs (AMD EPYC).", "searches for saddles and their ends with a learned potential, and not DFT (104 atoms): 75 s on one shared H100.", "first guesses at the step's saddles with the learned potential PET-MAD and D3(BJ) (104 atoms): 386 s on 16 vCPUs (AMD EPYC).", "relaxations with a learned potential, and not DFT (104 atoms): 83 s on one shared H100.", "checks of the proposed structures with the learned potential PET-MAD and D3(BJ) (104 atoms): 22 s on 8 vCPUs (Intel Xeon).", "single points of a molecule or a capped cluster in HSE06-D3(BJ), ωB97M-V, r²SCAN+rVV10, in a triple-zeta basis, in PySCF, 4 runs (2 to 12 atoms): 11 to 95 s each on 8 vCPUs (AMD EPYC, Intel Xeon).", "CCSD(T) of a molecule or a capped cluster in a triple-zeta basis, with MP2 in a quadruple-zeta one, in PySCF, 2 runs (2 to 10 atoms): 8 to 157 s each on 8 vCPUs (AMD EPYC, Intel Xeon).", "CCSD(T) of a molecule or a capped cluster in a triple-zeta basis, with MP2 in a quadruple-zeta one, in PySCF, 2 runs (12 atoms): 342 to 366 s each on 16 vCPUs (AMD EPYC)."]}